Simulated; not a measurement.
{"fragment": "SiH3SiHSiH3", "formula": "Si3H7", "covered_by": "Br*, 10 in the cell, or 6.5 a nm²", "face": "NbSi₂(10-12)", "about": "Part of a network of reactions for the thermal atomic layer deposition of NbSi2 on itself. The slab was cut from the crystal at rev-vdW-DF2's lattice (a = 4.810, c = 6.607 Å), and is 7.6 Å thick, with its lowest 52% of atoms held and Si outermost. In rev-vdW-DF2 it had the lowest surface energy, by only 1 to 3%, of 24 endings of 6 low-index faces that aren't polar, each in its smallest cell, at chemical potentials midway between those of the film's equilibria with its two neighbouring solids. In rev-vdW-DF2's tests of this slab with Cl, CO and an adatom, a finer k-mesh than the energies' moved an energy of adsorption by up to 0.006 eV (0.5%), a wider cell (where the site was the same) by 0.01 eV (1.0%), and more held layers by 0.03 eV (2.5%), where the percentages are of those energies' mean size.", "method": "Plane-wave PAW DFT in our DFT code. rev-vdW-DF2 made the structures and vibrations, from starts that learned potentials proposed, and r²SCAN+rVV10, optB88-vdW and RPBE are single points on those structures. optB88-vdW is close kin to rev-vdW-DF2, so their agreement shows little. RPBE has no dispersion, so it binds large fragments too weakly, to the slab and to each other. A star marks what is adsorbed. Energies are electronic, with no zero-point energy unless they say so. PET-MAD ran with D3 dispersion. The slab is Nb27Si60, with its lowest 45 atoms held, in a cell of 1.53 nm² by 25 Å, with a dipole correction. Its k-mesh is 2×2 shifted for structures and 3×3 shifted for energies, which are extrapolated from a Gaussian smearing of 0.2 eV. Each energy had a search for lower electronic states. rev-vdW-DF2's also tested for a magnet, and the other methods have spin only where it found one. In a bond or a structure the slab's atoms are marked (s) and the layer's (l), and z is from the slab's highest atom under the layer alone. Atoms count as bonded within 1.22 times the sum of their covalent radii plus 0.1 Å, and hollows of different stacking aren't told apart. Wavenumbers are with the slab held still, so by the reduced mass the stretch of a bond to one of its atoms is too low, by up to about half where that atom is much the lighter. The layer is held still too, so the stretch of a heavy atom's bond to one of its light atoms can be several times too low. The layer's copies are spectators, and whatever the equation names is added to them. Every structure has that same count, which stay whole on the slab but are arranged anew, and its energy is taken against the layer alone, as its own search arranged it, which needn't be the lowest way. What is added can squeeze the spectators into the rest of a small cell, which can cost more than on a wide face at this coverage. Only a metal atom that is added, bare or in a complex, may bond to spectators, and not if one of its ligands is their like. Any other bond to one counts as another species, and so as another step. Whether such a layer would form, or last at a process's temperature, isn't tested here.", "the_layer_alone_in_rev-vdW-DF2": {"copies_by_their_bonds": {"Br to 1 Nb and 1 Si": 6, "Br to 1 Si": 3, "Br to 1 Nb and 2 Si": 1}, "it_rebuilds_the_face": "It moves atoms of the slab by up to about 1.2 Å."}, "known_errors": ["Against 9 binding energies of H, O and small molecules on Ru, Rh and Ir, derived from measurements, the mean absolute error was 0.33 eV (29% of the mean size) in rev-vdW-DF2, 0.49 (43%) in r²SCAN+rVV10, 0.33 (29%) in optB88-vdW and 0.29 (25%) in RPBE. In rev-vdW-DF2, all of them were too strong. RPBE's error is mostly that of NH₃ and two alkanes, which it binds too weakly or not at all. In rev-vdW-DF2, 7 differences between them of over 0.2 eV (0.61 on average) were 25% off, and 100% had the right sign. So rev-vdW-DF2 missed our pass mark (0.2 eV and 25%, with differences under 50% off and 85% right in sign). Trends between faces are barely tested. No measured case had a halogen, a precursor or a large ligand, or was on Mo or a compound.", "That check is of clean faces. Among spectators only two values were checked, water's binding among O on Ru and CO's barrier to burning among O on Rh (with 0.44 of a layer, against the measured 0.5), and the mean absolute error was 0.18 eV (20% of the mean size) in rev-vdW-DF2, 0.33 (37%) in r²SCAN+rVV10, 0.18 (21%) in optB88-vdW and 0.27 (30%) in RPBE. These are too few for a pass.", "A lower arrangement may exist. A fragment that is no step's reactant has seldom had such a start.", "Of 161 random states and tops on covered faces, a search twice as long from another seed found one lower by over 0.1 eV for 29 (18%), by 1.12 eV at most, and only a higher one for 25. It found one for 1 of the 2 that had none.", "In 14 random cases with no spin in the narrower cells, VASP's r²SCAN+rVV10 gave the saddles' heights over their two ends within 0.008 eV of this program's on average (1.0% of their mean size), and 0.04 eV at worst."], "search": "The learned potential PET-MAD relaxed 118 starts, and then 64 changes to the lowest. Some were set aside, as it bonded to a spectator (25 starts); it broke up (14 starts); a spectator rose out of contact with the slab (14 starts). Another learned potential relaxed the lowest again. DFT relaxed 5 of the proposed structures.", "reaction": "3 SiH4(g) → SiH3SiHSiH3* + 2.5 H2(g)", "its_energy_eV": {"covered": {"rev-vdW-DF2": 0.06, "r²SCAN+rVV10": 0.13, "optB88-vdW": 0.04, "RPBE": 1.44, "range": "1.40 eV, 335% of their mean size (0.09 eV without RPBE)", "signs": "agree"}, "clean": {"rev-vdW-DF2": -1.65, "r²SCAN+rVV10": -1.71, "optB88-vdW": -1.25, "RPBE": -0.55}}, "rise_from_the_clean_face_eV": {"rev-vdW-DF2": 1.71, "r²SCAN+rVV10": 1.84, "optB88-vdW": 1.3, "RPBE": 1.99, "range": "0.69 eV, 40% of their mean size (0.54 eV without RPBE)", "signs": "agree"}, "in_rev-vdW-DF2": {"bonded": "Si to 1 Si", "bonded_on_the_clean_face": "Si to 1 Nb and 2 Si; H to 1 Nb (×3); Si to 2 Nb and 2 Si", "bonds_to_the_slab_Å": {"Si5–Si(s)": [2.38]}, "own_bonds_Å": {"Si1–H2": 1.49, "Si1–H3": 1.5, "Si1–H4": 1.49, "Si1–Si5": 2.35, "Si5–H6": 1.5, "Si5–Si7": 2.36, "Si7–H8": 1.5, "Si7–H9": 1.49, "Si7–H10": 1.49}, "bader_charge_e": 0.1, "bader_charges_e": {"Si1": 1.95, "Si5": 0.65, "Si7": 1.97}, "work_function_eV": {"the_layer_alone": 4.99, "with_it": 4.92}, "wavenumbers_cm-1": "55 64 71 100 112 131 177 183 236 396 420 431 485 499 536 638 677 827 852 908 914 916 918 2117 2135 2141 2151 2155 2164 2170", "to_the_nearest_spectators_Å": ["H4–Br(l) 3.02", "H6–Br(l) 3.33", "Si5–Br(l) 3.59"], "structure_Å": "Si1 0.00 0.00 3.36; H2 -1.47 -0.05 3.09; H3 0.22 0.02 4.84; H4 0.64 -1.23 2.81; Si5 0.95 1.97 2.48; H6 2.42 1.90 2.75; Si7 0.07 3.67 3.86; H8 -0.31 3.03 5.15; H9 1.07 4.74 4.13; H10 -1.17 4.29 3.28; Si(s) 0.58 2.26 0.15; Br(l) 1.67 -3.40 0.98; Br(l) 5.56 1.70 1.67; Br(l) 3.14 -0.13 0.55"}, "doubts": ["Some of these results are doubtful; see the notes after them."], "notes_on_the_results": {"doubts": ["SiH3SiHSiH3*, with the layer, moves an atom of the slab by about 1.39 Å, so it doesn't simply lie on the face as that was cut.", "In rev-vdW-DF2 1 of 5 starts of SiH3SiHSiH3* didn't stay as they were. The lowest of those became SiH3SiHSiH2* + H*, 0.00 eV above the given state, which may be short-lived.", "In rev-vdW-DF2 2 of 5 starts of SiH3SiHSiH3* on the clean face didn't stay as they were. The lowest of those became SiH3SiHSiH2* + H*, 0.54 eV below the given state, which may be short-lived."]}, "run_times": ["a search for a fragment's layers with the learned potential PET-MAD (109 atoms): 3,248 s on 16 vCPUs (AMD EPYC).", "anneals by molecular dynamics, and relaxations with a learned potential, and not DFT (97 atoms): 101 s on one shared H100.", "relaxations with a learned potential, and not DFT, 2 runs (97 to 107 atoms): 1 to 2 s each on one shared H100.", "rev-vdW-DF2 relaxation of a slab in our DFT code, 10 runs (97 to 107 atoms): 84 to 295 s each on 16 vCPUs (AMD EPYC, Intel Xeon).", "rev-vdW-DF2 single point on a slab in our DFT code, with a search for lower electronic states, 3 runs (97 to 107 atoms): 35 to 302 s each on 16 vCPUs (AMD EPYC).", "a search for a fragment's poses with the learned potential PET-MAD (97 atoms): 705 s on 16 vCPUs (AMD EPYC).", "a search for a fragment's poses among spectators with the learned potential PET-MAD (107 atoms): 556 s on 16 vCPUs (AMD EPYC).", "r²SCAN+rVV10 single point on a slab in our DFT code, with a search for lower electronic states, 2 runs (97 to 107 atoms): 131 to 182 s each on 16 vCPUs (AMD EPYC).", "optB88-vdW single point on a slab in our DFT code, with a search for lower electronic states, 2 runs (97 to 107 atoms): 50 to 108 s each on 16 vCPUs (AMD EPYC, Intel Xeon).", "RPBE single point on a slab in our DFT code, with a search for lower electronic states, 2 runs (97 to 107 atoms): 30 to 42 s each on 16 vCPUs (AMD EPYC).", "rev-vdW-DF2 force constants of an adsorbate by finite differences in our DFT code, 2 runs (107 atoms): 287 to 549 s each on 16 vCPUs (AMD EPYC)."]}